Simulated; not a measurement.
{"formula": "VPd2Au", "space_group": "P4/mmm", "property": "magnetic moments under pressure", "method": {"name": "r²SCAN, from cells of slightly less and more volume with the shape and atoms relaxed, at 0 K", "program": "dft", "known_error": "In our tests of r²SCAN on three strongly magnetic metals, the net moment's fall with pressure was within 12% of the measured one in two of them, but three times too small in YFe₂, and in 29 crystals whose d ln m/d ln V was 1 or more, another meta-GGA found no magnetic order in half, and typically differed by a factor of two in the rest."}, "notes": ["The values leave out spin–orbit coupling.", "The remaining notes are on the crystal's structure and ground state.", "r²SCAN can give a metal moments that are too large, or that the real one lacks, and can choose the wrong order."], "caution": "The crystal's structure or ground state is in some doubt; see the notes after the results.", "structure": {"cell": {"a": 2.786, "c": 7.903}, "sites": [["V", "1a", 0, 0, 0], ["Pd", "2h", 0.5, 0.5, 0.2295], ["Au", "1b", 0, 0, 0.5]], "relaxed_in": "r²SCAN", "starting_structure": "a calculated one from the Alexandria database"}, "values": {"log_moment_slope_with_log_volume": 1.67, "hydrostatic_bulk_modulus_GPa": 163}, "ground_state": {"method": "r²SCAN", "program": "dft", "energy_above_hull_meV_per_atom": 11, "magnetic_order": "antiferromagnetic"}, "notes_on_the_results": {"notes": ["With 2% less and more volume (steps of 0.02 in ln V), and the shape and atoms relaxed, in the same magnetic order, the pressure changes by +3.44 and −3.08 GPa, which is a bulk modulus of 163 GPa. Each 1% of volume changes a by 0.32% and c by 0.36%.", "The integral of the spin density's size, which is 0.51 μB per atom, changes by −3.52% when squeezed and by +3.17% when stretched, so d ln m/d ln V is 1.67.", "The remaining notes are on the crystal's structure and ground state.", "In its magnetic order, a distortion strains the crystal by up to 0.7%, which is averaged out in the structure that is given."]}, "run_times": {"this_property": ["r²SCAN relaxation in a fixed cell, 8 runs (8 atoms, 720 k-points, spin-polarised): from 17 s (1 step) to 36 s (3 steps) on 16 vCPUs, summing to 3.5 min."]}}